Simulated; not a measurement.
{"formula": "C16H20CuN4O6", "space_group": "P-1", "property": "band gap", "method": {"name": "HSE06, without phonons or spin–orbit coupling", "program": "dft", "known_error": "In our tests on nine magnetic oxides of copper, HSE06's gap was always wider than the measured one, by 1.4 eV on average."}, "notes": ["The least direct gap is taken within one spin.", "Excitations within a partly filled d shell can absorb light far below this gap.", "Coordinates of k are in the reciprocal axes of the conventional cell.", "The remaining notes are on the crystal's structure and ground state.", "r²SCAN binds monovalent Cu in oxides too weakly against divalent Cu and the metal, by about 0.1 eV for each Cu atom in our test against measurement. So it makes Cu₂O unstable against CuO and Cu, though the real one is stable.", "r²SCAN+rVV10 can choose the wrong magnetic order, or give one to a crystal that really has none."], "caution": "The crystal's structure or ground state is in some doubt; see the notes after the results.", "structure": {"cell": {"a": 4.156, "b": 9.444, "c": 11.215, "alpha": 75.07, "beta": 85.74, "gamma": 79.32}, "sites": [["N", "2i", 0.2695, 0.9249, 0.87], ["N", "2i", 0.4025, 0.087, 0.2915], ["H", "2i", 0.0898, 0.4841, 0.1289], ["H", "2i", 0.1431, 0.2522, 0.4478], ["H", "2i", 0.1964, 0.8251, 0.3697], ["H", "2i", 0.1379, 0.71, 0.899], ["H", "2i", 0.2014, 0.4896, 0.753], ["H", "2i", 0.2431, 0.5739, 0.3382], ["H", "2i", 0.2596, 0.5168, 0.4816], ["H", "2i", 0.3234, 0.4338, 0.9102], ["H", "2i", 0.4547, 0.3062, 0.304], ["H", "2i", 0.4814, 0.8947, 0.2163], ["Cu", "1a", 0, 0, 0], ["C", "2i", 0.0356, 0.2914, 0.8598], ["C", "2i", 0.0821, 0.1415, 0.4697], ["C", "2i", 0.114, 0.902, 0.4267], ["C", "2i", 0.1278, 0.4418, 0.8481], ["C", "2i", 0.1968, 0.0435, 0.3961], ["C", "2i", 0.2816, 0.7887, 0.8454], ["C", "2i", 0.4635, 0.9972, 0.787], ["C", "2i", 0.4829, 0.7796, 0.7453], ["O", "2i", 0.1598, 0.1876, 0.9499], ["O", "2i", 0.1571, 0.7237, 0.2146], ["O", "2i", 0.294, 0.4836, 0.4064]], "relaxed_in": "r²SCAN+rVV10", "starting_structure": "a measured one from the Crystallography Open Database"}, "values": {"band_gap_eV": 3.51, "gap_type": "indirect, but nearly direct", "valence_top_at": "zone-boundary point k = (0.5, 0, 0)", "conduction_bottom_at": "zone-boundary point k = (0, 0.5, 0.5)", "least_direct_gap_eV": 3.53, "least_direct_gap_at": "zone-boundary point k = (0.5, 0.5, 0)", "sizes_of_the_largest_moments_within_atomic_spheres_μB": {"Cu": 0.72}}, "ground_state": {"method": "r²SCAN+rVV10", "program": "dft", "energy_above_hull_meV_per_atom": 182, "band_gap_eV": 1.88, "magnetic_order": "ferromagnetic", "kind_of_order_is_decided_in_this_method": false}, "notes_on_the_results": {"notes": ["Both edges belong to the minority spin.", "The remaining notes are on the crystal's structure and ground state.", "Its volume ends 7% smaller and its cell's a ends 12% shorter than in the measured structure from which it began. The calculation leaves out thermal and zero-point expansion.", "The magnetic order is undecided, since the lowest states are too close to rank with confidence."]}, "run_times": {"this_property": ["HSE06 single point with band energies (47 atoms, 20 k-points, bands at 6 k-points, spin-polarised): 77 s on 16 vCPUs (AMD EPYC)."]}}